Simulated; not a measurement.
{"formula": "CuAgZn6", "space_group": "Pmm2", "property": "electric field gradients and quadrupole couplings", "method": {"name": "r²SCAN", "program": "dft", "known_error": "In our tests on 74 crystals, 83 quadrupole couplings of various elements lay typically 10% from the measured ones, and within 25% four times in five, though small ones can be far off."}, "caution": "Some of these results are doubtful; see the notes after them.", "structure": {"cell": {"a": 4.293, "b": 5.521, "c": 4.72}, "sites": [["Cu", "1a", 0, 0, 0], ["Ag", "1d", 0.5, 0.5, 0.3289], ["Zn", "1b", 0, 0.5, 0.9753], ["Zn", "1c", 0.5, 0, 0.3142], ["Zn", "2g", 0, 0.2358, 0.496], ["Zn", "2h", 0.5, 0.2398, 0.8298]], "relaxed_in": "r²SCAN", "starting_structure": "a calculated one from the Open Quantum Materials Database"}, "values": {"sites": null}, "ground_state": {"method": "r²SCAN", "program": "dft", "energy_above_hull_meV_per_atom": 12, "magnetic_order": "none"}, "notes_on_the_results": {"notes": ["The gradients are for atoms at rest. Vzz is the tensor's principal value of largest size, in 10²¹ V/m², and η its asymmetry. C_Q is the size of eQVzz/h, for ⁶³Cu, which has spin 3/2 and Q = −220 mb (Stone, IAEA, INDC(NDS)-0833, 2021). A site's number counts its element's sites in the structure's order. None is given as a value, since a gradient at Cu didn't settle.", "The gradient at Cu didn't settle, since its Vzz of about +0.69 changes by 0.21 on a coarser mesh of k-points.", "Vzz at other sites: Ag +0.54, Zn1 +1.57, Zn2 −1.47, Zn3 +1.30, Zn4 +1.08. Vzz at Ag is unsure, since it changes much with the k-points.", "At another element's site that isn't called unsure, a coarser mesh of k-points may change the gradient by up to a quarter, or by 0.04 × 10²¹ V/m² where it is small."]}, "run_times": {"this_property": ["r²SCAN single point with electric field gradients, 2 runs (8 atoms): 26 s (1,728 k-points) and 47 s (3,640 k-points) on 16 vCPUs (AMD EPYC)."]}}